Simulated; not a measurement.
{"property": "migration barrier of a dopant or an impurity", "host": "BAs", "host_structure": "zinc-blende", "guest": "Cl", "defect": "interstitial Cl", "charge": -1, "unpaired_electrons": 0, "choice_of_charge": "A rough first look in r²SCAN tried the charges +1 and −1. This one was taken as the lowest of those over part of the gap. It needn't be the stable one at a given Fermi level.", "definition": "The highest point of the lowest path that was found on which the guest can travel without end in at least one direction, counted from the defect's lowest form (a form is a relaxed local minimum), at a fixed charge and spin. As for diffusion in equilibrium, the path needn't pass through that form, though a guest that starts there has to get out of it first. The guest may take a host atom's site while that atom stays beside it (within 3.3 Å for the lowest form, unless the path has a lower one, and about 4.7 Å on the way, or 0.3 Å more in the larger cell). It leaves out the energy to form the defect, and any trapping at others.", "method": "Plane-wave PAW DFT in our DFT code, on the host's r²SCAN lattice, with the supercell fixed and all atoms free. Forms were relaxed from many starts and joined by climbing-image elastic bands, in r²SCAN at 420 eV, in 64 sites with 2×2×2 k-points. The search then went on from its low forms and hops in 216 sites with one mean-value k-point. In all it took 63 relaxations and 45 bands in r²SCAN. r²SCAN's barrier is from single points on the deciding structures, at 520 eV with 2×2×2 k-points. HSE06's adds to each of those the change from r²SCAN to HSE06 in the 64-site cell, where both relaxed the forms and the bands. HSE06 had no search of its own. The barrier has no spin polarisation. Single points at 420 eV, with the searches' k-points, then tested the lowest form and the highest saddle against r²SCAN's triplet and, if that lay under 2.5 eV above, against a start with opposite spins. Warnings about magnetism can come from those. A charged cell has a uniform background, and no correction, which would nearly cancel in a barrier. There is no zero-point, thermal, spin–orbit or added dispersion term.", "known_errors": "Against measured barriers of interstitials, r²SCAN missed 13 in covalent semiconductors, mostly silicon, by 0.11 eV on average (at worst 0.75 too low); 5 of H, Li and He in TiO₂, SnO₂ and In₂O₃ by 0.42 eV on average (at worst 1.15 too low); and 10 loosely measured ones, most in nitrides, by 0.43 eV on average (at worst 1.15 too low). HSE06 did about as well. None was of a halogen or in HfO₂, ZrO₂ or Al₂O₃, and a measured barrier can include trapping or be along a harder direction. The search can miss a lower form or path. A second one, with other random starts and twice the effort, moved 3 of 97 barriers by over 0.1 eV. VASP, on the same structures, came within 0.02 eV of 18 r²SCAN barriers of closed-shell defects in hosts with a gap, on average, and 0.11 at worst.", "migration_barrier_eV": {"r2SCAN": 1.59, "HSE06": 1.72}, "r2SCAN_barrier_is_for_travel": "in all three dimensions", "directions": {"about": "These are r²SCAN's as relaxed, and those by extent count from form A. Directions and planes are in the conventional cell, and stand for their equivalents, which together may span more dimensions than one path does. All but the lowest had a lighter search, and so are upper bounds.", "r2SCAN_barriers_by_extent_of_travel_eV": {"in all three dimensions": 1.47}}, "path": {"about": "Structures and energies here are r²SCAN's as relaxed, before the final single points, and energies count from form A. A letter stands for all of a form's copies by symmetry, and a hop may be taken either way. Up to five of the lowest forms are listed, with those on the path. Other atoms than those named may lie well off their sites. A hop's end can differ from its form's energy, since with few k-points the copies do, and since nearly alike structures count as one form.", "forms": {"A": {"r2SCAN_energy_eV": 0.0, "is": "Cl between the sites, with a displaced As atom 2.3 Å from it. Nearest to the guest are 1 B at 1.74 Å."}, "B": {"r2SCAN_energy_eV": 0.85, "is": "Cl 1.0 Å from a site of B. Nearest to the guest are 1 B at 1.67 Å."}, "C": {"r2SCAN_energy_eV": 1.74, "is": "Cl between the sites, with a displaced B atom 2.7 Å from it. Nearest to the guest are 1 As at 2.06 Å, 1 B at 2.50 Å and 1 As at 2.51 Å."}}, "hops": [{"hop": 1, "between": ["A", "B"], "largest_moves": "Cl by 0.8 Å", "r2SCAN_energies_along_it_eV": [-0.02, 0.04, 0.44, 1.24, 1.01]}, {"hop": 2, "between": ["A", "A"], "largest_moves": "As by 1.9 Å and Cl by 1.2 Å", "r2SCAN_energies_along_it_eV": [-0.02, 0.57, 1.47, 0.86, 0.25, -0.02], "is_the_highest": true}], "a_sequence_of_hops_that_repeats": [1, 1, 2], "at_the_highest_saddle": "Nearest to the guest are 1 As at 2.06 Å and 2 B at 2.06 to 2.08 Å."}, "r2SCAN_as_relaxed_by_sites_in_the_supercell_eV": {"64": 1.59, "216": 1.47, "64, for the larger cell's form and saddle": 1.6}, "structures": {"about": "The cells are the host's r²SCAN ones. The atoms are those within 4.5 Å of the guest, in Å from it, as r²SCAN relaxed them. The saddle needn't lie beside the lowest form.", "space_group": "F-43m (216)", "conventional_cell_ang": [[4.784, 0.0, 0.0], [0.0, 4.784, 0.0], [0.0, 0.0, 4.784]], "supercell_ang": [[0.0, -14.351, 0.0], [-14.351, 0.0, 0.0], [0.0, 0.0, -14.351]], "lowest_form": ["Cl 0.00 0.00 0.00", "B -1.16 1.16 0.59", "As 1.09 -1.09 -1.76", "B 1.78 -1.78 0.11", "As 0.32 2.17 1.55", "As -2.18 -0.33 1.55", "B 1.73 0.75 -2.35", "B -0.76 -1.73 -2.35", "As -2.07 2.07 -0.97", "B 1.56 0.80 2.56", "B -0.81 -1.57 2.56", "As 2.78 -0.43 1.34", "As 0.43 -2.79 1.34", "As 2.76 1.94 -1.02", "As -1.95 -2.77 -1.02", "B 1.56 3.17 0.20", "B -3.18 -1.56 0.20", "As 0.39 -0.40 3.76", "B -0.79 3.16 -2.19", "B -3.16 0.78 -2.19", "As 0.42 1.95 -3.40", "As -1.95 -0.43 -3.40", "B 3.99 0.77 0.17", "B -0.77 -3.99 0.17", "As 2.94 -2.95 -1.07", "B -0.84 3.32 2.71", "B -3.32 0.84 2.71"], "highest_saddle": ["Cl 0.00 0.00 0.00", "As 2.06 0.02 -0.02", "B -0.25 1.46 1.44", "B -0.25 -1.44 -1.47", "As -1.27 0.07 2.48", "As -1.27 -2.49 -0.08", "As -1.27 2.51 0.04", "As -1.27 -0.04 -2.52", "B -2.37 -1.18 1.18", "B -2.37 1.21 -1.21", "B 2.66 -1.31 1.30", "B 2.66 1.34 -1.34", "As 1.22 -2.35 2.34", "As -3.56 0.01 -0.02", "As 1.22 2.38 -2.38", "As 1.22 2.40 2.37", "As 1.23 -2.38 -2.41", "B 0.03 -1.15 3.56", "B 0.03 -3.57 1.14", "B 0.03 3.59 -1.18", "B 0.03 1.17 -3.60", "As 3.72 0.00 2.45", "As 3.71 -2.46 -0.01", "As 3.71 2.48 -0.04", "As 3.72 0.03 -2.49", "B 2.43 1.20 3.56", "B 2.43 -3.57 -1.20", "B 2.43 3.59 1.16", "B 2.43 -1.17 -3.60"]}, "warnings_in_any_run_including_those_set_aside": {"cutoff_below_recommended": "The cutoff of 420 eV is below the recommended 500 eV.", "neb_end_point": "The last end point has a residual force of 0.191 eV/Å, so the barrier from this end point is underestimated.", "lost_moment": "An atom or the cell lost its initial magnetic moment."}, "run_times": ["a first look at one charge, with several r²SCAN relaxations side by side, in our DFT code (65 atoms): 289 s on 16 vCPUs (AMD EPYC).", "a stretch of the search, which is many r²SCAN relaxations and elastic bands, in our DFT code, 3 runs (65 to 217 atoms): 475 to 6,336 s each on 16 vCPUs (AMD EPYC).", "r²SCAN single point, in our DFT code, 2 runs (65 atoms): 32 to 46 s each on 16 vCPUs (AMD EPYC).", "r²SCAN single point, at the higher cutoff and on the finer mesh, in our DFT code, 2 runs (217 atoms): 201 to 202 s each on 16 vCPUs (AMD EPYC).", "relaxations in r²SCAN and then in HSE06, in our DFT code (65 atoms): 104 s on 16 vCPUs (AMD EPYC).", "elastic bands in r²SCAN and then in HSE06, with their ends' relaxations, in our DFT code (65 atoms): 734 s on 16 vCPUs (AMD EPYC).", "HSE06 single point, in our DFT code (65 atoms): 125 s on 16 vCPUs (AMD EPYC).", "r²SCAN single points that test a closed shell against spin-polarised states, in our DFT code (217 atoms): 354 s on 16 vCPUs (AMD EPYC).", "r²SCAN and HSE06 single points that test a closed shell against spin-polarised states, in our DFT code, 2 runs (65 atoms): 621 to 715 s each on 16 vCPUs (AMD EPYC)."]}